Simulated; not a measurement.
{"formula": "ErVO4", "space_group": "I4_1/a", "property": "infrared spectrum", "method": {"name": "r²SCAN, from the harmonic vibrations at Γ and the Born charges", "program": "our DFT code", "known_error": "In our tests of r²SCAN on 200 measured infrared and Raman lines of 41 crystals, half of the frequencies were within 1.6% and nine in ten within 7%, soft ones worst, but no intensity was compared with a measurement; none of those tests used our PAW files with 4f in the core."}, "notes": ["By symmetry, the optical modes are 3Ag + 5Bg + 5Eg, seen in Raman spectra alone; 4Au + 4Eu, seen in infrared spectra alone; and 3Bu, seen in neither.", "Only a few kinds of bond are examined in naming a mode's motion, so it may also stretch others.", "The lines are at their harmonic, transverse frequencies. Stability away from Γ wasn't calculated. Intensities are areas, averaged over directions and for a mole of the formula as it's written. A relative one has the largest as 100, and is null where symmetry forbids the line. Brackets give the direction of the field that is absorbed. Only the main shares of the kinetic energy are given.", "The remaining notes are on the crystal's structure and ground state.", "The measured crystal that matches it was made under high pressure, and may be only metastable at normal pressure.", "A real form can lie above another if it is made at high pressure or temperature. DFT can also misrank two forms, as r²SCAN puts rutile above anatase, and hcp Co above bcc.", "Er is calculated as trivalent, with its 4f electrons held in the core, so their moment and levels are left out. Its PAW file is pslibrary's, regenerated with an added f projector that was set by agreement with VASP.", "The gap in r²SCAN is usually too narrow, but the 4f levels that are left out, above all Pr's and Tb's, can really lie inside a wide gap, and make the real one narrower still."], "structure": {"origin_choice": 2, "cell": {"a": 4.989, "c": 11.062}, "sites": [["Er", "4a", 0, 0.25, 0.125], ["V", "4b", 0, 0.25, 0.625], ["O", "16f", 0.1478, 0.0052, 0.294]], "relaxed_in": "r²SCAN", "starting_structure": "a measured one from the Crystallography Open Database"}, "values": {"infrared_active_lines": 8, "strongest_line_cm-1": 748, "its_intensity_km_per_mol": 3362, "total_intensity_km_per_mol": 6166, "highest_polar_longitudinal_frequency_cm-1": 920, "lines": [{"frequency_cm-1": 117, "symmetry": "Eg", "relative_intensity": null, "raman_active": true, "kinetic_energy": "Er 96%"}, {"frequency_cm-1": 139, "symmetry": "Bg", "relative_intensity": null, "raman_active": true, "kinetic_energy": "Er 90%"}, {"frequency_cm-1": 166, "symmetry": "Eu (⊥ c)", "relative_intensity": 18, "raman_active": false, "kinetic_energy": "O 67%, Er 27%"}, {"frequency_cm-1": 177, "symmetry": "Au (∥ c)", "relative_intensity": 4, "raman_active": false, "kinetic_energy": "V 40%, Er 38%, O 22%"}, {"frequency_cm-1": 187, "symmetry": "Bg", "relative_intensity": null, "raman_active": true, "kinetic_energy": "V 53%, O 37%", "motion": "shifts VO₄ groups"}, {"frequency_cm-1": 210, "symmetry": "Eg", "relative_intensity": null, "raman_active": true, "kinetic_energy": "O 59%, V 38%", "motion": "shifts VO₄ groups"}, {"frequency_cm-1": 224, "symmetry": "Eu (⊥ c)", "relative_intensity": 6, "raman_active": false, "kinetic_energy": "O 62%, V 24%"}, {"frequency_cm-1": 255, "symmetry": "Ag", "relative_intensity": null, "raman_active": true, "kinetic_energy": "O 100%", "motion": "turns VO₄ groups"}, {"frequency_cm-1": 270, "symmetry": "Au (∥ c)", "relative_intensity": 7, "raman_active": false, "kinetic_energy": "O 87%", "motion": "bends VO₄ groups"}, {"frequency_cm-1": 323, "symmetry": "Bu", "relative_intensity": null, "raman_active": false, "kinetic_energy": "O 100%", "motion": "turns VO₄ groups"}, {"frequency_cm-1": 332, "symmetry": "Eg", "relative_intensity": null, "raman_active": true, "kinetic_energy": "O 78%, V 21%", "motion": "turns VO₄ groups"}, {"frequency_cm-1": 353, "symmetry": "Ag", "relative_intensity": null, "raman_active": true, "kinetic_energy": "O 100%", "motion": "bends VO₄ groups"}, {"frequency_cm-1": 366, "symmetry": "Eu (⊥ c)", "relative_intensity": 10, "raman_active": false, "kinetic_energy": "O 86%", "motion": "bends VO₄ groups"}, {"frequency_cm-1": 378, "symmetry": "Bg", "relative_intensity": null, "raman_active": true, "kinetic_energy": "O 96%", "motion": "bends VO₄ groups"}, {"frequency_cm-1": 433, "symmetry": "Bg", "relative_intensity": null, "raman_active": true, "kinetic_energy": "O 97%", "motion": "bends VO₄ groups"}, {"frequency_cm-1": 446, "symmetry": "Eg", "relative_intensity": null, "raman_active": true, "kinetic_energy": "O 93%", "motion": "bends VO₄ groups"}, {"frequency_cm-1": 489, "symmetry": "Au (∥ c)", "relative_intensity": 3, "raman_active": false, "kinetic_energy": "O 96%", "motion": "bends VO₄ groups"}, {"frequency_cm-1": 511, "symmetry": "Bu", "relative_intensity": null, "raman_active": false, "kinetic_energy": "O 100%", "motion": "bends VO₄ groups"}, {"frequency_cm-1": 737, "symmetry": "Au (∥ c)", "relative_intensity": 36, "raman_active": false, "kinetic_energy": "O 72%, V 28%", "motion": "stretches V–O antisymmetrically"}, {"frequency_cm-1": 748, "symmetry": "Eu (⊥ c)", "relative_intensity": 100, "raman_active": false, "kinetic_energy": "O 63%, V 37%", "motion": "stretches V–O antisymmetrically"}, {"frequency_cm-1": 764, "symmetry": "Eg", "relative_intensity": null, "raman_active": true, "kinetic_energy": "O 69%, V 31%", "motion": "stretches V–O antisymmetrically"}, {"frequency_cm-1": 821, "symmetry": "Bg", "relative_intensity": null, "raman_active": true, "kinetic_energy": "O 68%, V 32%", "motion": "stretches V–O antisymmetrically"}, {"frequency_cm-1": 831, "symmetry": "Bu", "relative_intensity": null, "raman_active": false, "kinetic_energy": "O 100%", "motion": "stretches V–O symmetrically"}, {"frequency_cm-1": 849, "symmetry": "Ag", "relative_intensity": null, "raman_active": true, "kinetic_energy": "O 100%", "motion": "stretches V–O symmetrically"}]}, "ground_state": {"method": "r²SCAN", "program": "our DFT code", "energy_above_hull_meV_per_atom": 22, "magnetic_order_without_4f_moments": "none"}, "notes_on_the_results": {"notes": ["The Born charges, as means over directions and each element's atoms, are 4.49 for Er, 4.44 for V and −2.23 for O. A line's dipole needn't follow from the mean Born charges, since their principal values run from −3.89 to −1.17 for O.", "The remaining notes are on the crystal's structure and ground state.", "The crystal lies 22 meV per atom above another structure of this formula, a measured one (COD 1527109) in space group I4_1/amd."]}, "run_times": {"this_property": ["Our DFT code, r²SCAN DFPT Γ-point phonons, permittivity and Born charges with their ground state (12 atoms, 75 k-points): 2.4 min on 16 vCPUs (Intel Xeon)."]}}